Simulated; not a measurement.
{"formula": "CaTaO2N", "space_group": "Pmc2_1", "property": "an insulator's quasiparticle gap, as photoemission measures it", "method": {"name": "G₀W₀, starting from the crystal as relaxed in r²SCAN", "program": "dft", "settings": {"start": "PBE"}, "as_run": ["G₀W₀ from PBE, by the DFT code, on the structure that r²SCAN relaxed in the DFT code, with the screening's full dependence on frequency and without spin–orbit coupling or phonons."], "by_quantity": ["band gap, least direct gap: G₀W₀ from PBE"], "in_general": "One step of many-body perturbation theory corrects a starting functional's band edges for screened exchange and correlation. Excitons, phonons and spin–orbit coupling, which usually lower absorption edges, are left out. Started from r²SCAN it averaged 0.1 eV above 24 simple solids' measured gaps, and started from HSE06 0.3, scattering by 0.2. From r²SCAN, shallow filled d levels left gaps too narrow, by 1.4 eV in CuCl and 0.5 in ZnO, probably partly because our basis is incomplete. The DFT code calculates the quasiparticle levels. Our own scripts extrapolate them in plane waves and k-points, interpolate the corrections onto the crystal's denser bands, and for heavy atoms may estimate spin–orbit coupling from its effect in r²SCAN.", "caveats": ["One step of GW depends on its start. From PBE it usually leaves gaps too narrow, most with shallow filled d levels, or where it more than doubles PBE's gap.", "The real crystal has O and N mixed. This is an ordered model of it."]}, "notes": ["G₀W₀ from PBE, by the DFT code, on the structure that r²SCAN relaxed in the DFT code, with the screening's full dependence on frequency and without spin–orbit coupling or phonons."], "structure": {"cell": {"a": 7.788, "b": 5.559, "c": 5.667}, "sites": [["Ca", "2a", 0, 0.2352, 0], ["Ca", "2b", 0.5, 0.2565, 0.0825], ["Ta", "4c", 0.2543, 0.2645, 0.5469], ["O", "2a", 0, 0.329, 0.5475], ["O", "2b", 0.5, 0.1531, 0.5026], ["O", "4c", 0.2034, 0.0378, 0.2348], ["N", "4c", 0.2953, 0.4643, 0.8154]], "relaxed_in": "r²SCAN", "starting_structure": "a calculated one from the Materials Project"}, "values": {"band_gap_by_G₀W₀_from_PBE_in_eV": 2.75, "least_direct_gap_by_G₀W₀_from_PBE_in_eV": 2.81, "excess_of_the_least_direct_gap_over_the_band_gap_by_G₀W₀_from_PBE_in_eV": 0.06}, "notes_on_the_results": {"notes": ["Band gap by G₀W₀: 2.75 eV, indirect, from the zone-boundary point k = (0.5, 0, 0) to Γ. The least direct gap is 2.81 eV, at Γ. Here k is in the reciprocal axes of the conventional cell.", "In PBE, G₀W₀'s two edge states lie 1.73 eV apart. With bare exact exchange in place of PBE's exchange and correlation they would lie 9.3 eV apart, so screening takes back 6.6 eV. The quasiparticles' weights Z are 0.75 at the top and 0.79 at the bottom.", "Convergence: 32 k-points, with the screening and the empty bands cut off at 100 eV, give an unconverged 2.55 eV. Extrapolating the mesh, from 8 and 32 points, changes that by +0.01 eV. Extrapolating the basis, by runs with harder PAW files and cutoffs of up to 260 eV on a coarser mesh, and by a remainder that is fitted to higher cutoffs in small cells, changes it by +0.19 eV. The numerical error is about ±0.06 eV, mostly from the basis.", "Spin–orbit coupling narrows r²SCAN's gap by 0.05 eV."], "on_the_method": {"caveats": ["The numerical error is about ±0.06 eV, mostly from the basis."], "uncertainty_of_the_calculation": {"band gap": "0.06 eV"}}}, "run_times": {"this_calculation": ["G₀W₀@PBE quasiparticle energies with their ground state, 4 runs (20 atoms): from 30 s (2 k-points, 637 bands, 100 eV screening cutoff) to 3.0 min (2 k-points, 1,289 bands, 165 eV screening cutoff) on 4 vCPUs (AMD EPYC), summing to 7.7 min.", "G₀W₀@PBE quasiparticle energies with their ground state, 2 runs (20 atoms): 8.6 min (2 k-points, 2,444 bands, 260 eV screening cutoff) and 19 min (32 k-points, 637 bands, 100 eV screening cutoff) on 16 vCPUs.", "r²SCAN single point with band energies, 2 runs (20 atoms, 36 k-points): 10 s (bands at 2 k-points) and 11 s (bands at 5 k-points) on 4 vCPUs (AMD EPYC).", "r²SCAN+SOC single point with band energies (20 atoms, 36 k-points, with a search for the band edges over many further k-points): 21 s on 16 vCPUs (AMD EPYC).", "Together these used 8.0 vCPU-hours."]}}